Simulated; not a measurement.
{"formula": "Zr4RhCu", "space_group": "P4/mmm", "property": "plasma frequency and Fermi velocity", "method": {"name": "r²SCAN", "program": "The DFT code and BoltzTraP2 26.3.1", "known_error": "In our tests on 28 metals, its plasma frequencies missed the measured ones by 13% in the median and were mostly too high, most of all in the magnets Fe and FeSn, at 1.7 and 2.6 times the measured."}, "notes": ["BoltzTraP2 interpolated the bands from 424 irreducible k-points. The sums over the Fermi surface are at 300 K, without spin–orbit coupling. The plasma frequency is Drude's, unscreened. All electrons are taken to have one mean free path λ, which isn't calculated. Correlations that make electrons heavier are left out."], "caution": "The crystal's structure or ground state is in some doubt; see the notes after the results.", "values": {"plasma_frequency_eV": 3.62, "rms_fermi_velocity_1e5_m_per_s": 4.07, "resistivity_times_mean_free_path_1e-16_ohm_m2": 16.1, "lowest_plasma_frequency_eV": 2.77, "highest_plasma_frequency_eV": 3.97, "resistivity_times_mean_free_path_along_best_axis_1e-16_ohm_m2": 13.3, "resistivity_times_mean_free_path_along_worst_axis_1e-16_ohm_m2": 27.2}, "structure": {"cell": {"a": 3.271, "c": 10.874}, "sites": [["Zr", "2g", 0, 0, 0.3432], ["Zr", "2h", 0.5, 0.5, 0.1513], ["Rh", "1a", 0, 0, 0], ["Cu", "1d", 0.5, 0.5, 0.5]], "relaxed_in": "r²SCAN", "starting_structure": "a calculated one from the Open Quantum Materials Database"}, "ground_state": {"method": "r²SCAN", "program": "dft", "energy_above_hull_meV_per_atom": 25, "magnetic_order": "none"}, "notes_on_the_results": {"notes": ["The plasma frequency is 3.97 eV in the ab plane and 2.77 along c, with a root mean square of 3.62. On their own k-mesh, these sums have 0.59 states per eV and atom at the Fermi level.", "The resistivity times λ is 13.3 × 10⁻¹⁶ Ω m² in the ab plane and 27.2 along c, with a harmonic mean of 16.1.", "The remaining notes are on the crystal's structure and ground state.", "The crystal lies 25 meV per atom above another structure of this formula, one from our own calculations in space group P4/nbm."]}, "run_times": {"this_property": ["r²SCAN single point with band energies, 2 runs (6 atoms, 392 k-points): 20 s (bands at 72 k-points) and 37 s (bands at 180 k-points) on 4 vCPUs (Intel Xeon).", "r²SCAN single point with band energies, 3 runs (6 atoms, 392 k-points): from 8 s (bands at 320 k-points) to 14 s (bands at 424 k-points) on 16 vCPUs, summing to 36 s.", "BoltzTraP2, band interpolation and Boltzmann transport, 3 runs (6 atoms, 7 bands): from 4 s (72 irreducible k-points) to 4 s (424 irreducible k-points) on 4 vCPUs (AMD EPYC), summing to 12 s.", "Together these used 14 vCPU-minutes."]}}